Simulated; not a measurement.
{"formula": "Mn2Pt3Zn", "space_group": "P4/mmm", "property": "altermagnetism and spin splitting", "method": {"name": "r²SCAN", "program": "dft", "known_error": "Its classing of a given order agreed with a second analysis for all 137 antiferromagnets in our tests, so it is as sure as the calculated order and structure."}, "notes": ["In the calculated order, spins are opposed in all of the Mn–Mn pairs at 2.85 Å and in none at 3.66 Å. The real crystal's pattern can be another.", "The values leave out spin–orbit coupling.", "The remaining notes are on the crystal's structure and ground state.", "r²SCAN can give a metal moments that are too large, or that the real one lacks, and can choose the wrong order.", "r²SCAN's large moments on Mn made several metals' volumes over 5% too large in our tests."], "values": {"is_altermagnet": false, "largest_spin_moment_within_a_sphere_μB": 4.02}, "structure": {"cell": {"a": 2.846, "c": 10.749}, "sites": [["Mn", "2g", 0, 0, 0.1702], ["Pt", "1c", 0.5, 0.5, 0], ["Pt", "2h", 0.5, 0.5, 0.3379], ["Zn", "1b", 0, 0, 0.5]], "relaxed_in": "r²SCAN", "starting_structure": "a calculated one from the Alexandria database"}, "ground_state": {"method": "r²SCAN", "program": "dft", "energy_above_hull_meV_per_atom": 0, "magnetic_order": "antiferromagnetic"}, "notes_on_the_results": {"notes": ["It isn't an altermagnet, since a translation takes one spin's atoms to the other's, which makes the two spins' bands the same at every k-point. None of the orders that were searched is one."]}}